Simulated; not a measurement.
{"formula": "CoNb2S6", "space_group": "P-1", "property": "relaxed structure and formation energy", "method": {"name": "r²SCAN+rVV10", "program": "dft", "known_error": "On layered crystals in our tests, it missed measured formation enthalpies by 0.08 eV per atom and volumes by 1.9% on average. Its competing phases and elements may have used any of our builds. Put on one zero, their energies agreed within 0.13 meV per atom in nine of ten, but about one magnetic run in fifty ended in another state."}, "notes": ["The hull is built from a list of measured and predicted phases of these elements, in the same method. Most of those were relaxed by a learned potential and then loosely by DFT, which in a few left the potential's cell as it was.", "In our tests the cohesive energies of 22 transition metals missed by 0.4 eV per atom on average, and a compound carries its elements' errors in proportion.", "A label such as Nb1 counts that element's sites, in the structure's order.", "Our list of phases has no other structure of this formula, so none was compared.", "r²SCAN+rVV10 can give a metal moments that are too large, or that the real one lacks, and can choose the wrong order."], "caution": "Some of these results are doubtful; see the notes after them.", "values": {"formation_energy_eV_per_atom": -0.919, "energy_above_hull_meV_per_atom": 76, "cohesive_energy_eV_per_atom": 5.03, "band_gap_eV": 0.0, "states_at_fermi_level_per_eV_per_atom": 0.13, "unenhanced_sommerfeld_coefficient_mJ_per_K2_per_mol_of_atoms": 0.3, "density_g_per_cm3": 4.24, "volume_Å3_per_atom": 19.01, "magnetic_order": "antiferromagnetic", "kind_of_order_is_decided_in_this_method": false, "net_moment_μB_per_formula_unit": 0.0, "dimensions_of_bonding": 2, "is_polar": false, "nearest_neighbours_Å": {"Co–S": 2.19, "Nb–S": 2.47}, "neighbours": {"Co": "4 S (1 at 2.19, 2 at 2.20 and 1 at 2.21 Å), 1 Co at 3.04 Å and 3 Nb (1 at 3.05 and 2 at 3.15 Å) [CoS₄ square]", "Nb1": "7 S at 2.48 to 2.61 Å and 2 Co at 3.05 and 3.15 Å", "Nb2": "7 S at 2.47 to 2.62 Å and 1 Co at 3.15 Å", "S1, S2, S5 and S6": "1 Co at 2.19 to 2.21 Å and 2 Nb at 2.47 to 2.53 Å", "S3 and S4": "3 Nb at 2.48 to 2.62 Å"}, "shortest_distances_of_other_pairs_Å": {"Nb–Nb": 3.27}, "lowest_mixture_of_other_formulas": [{"formula": "CoNb4S8", "space_group": "P6_3/mmc", "share_of_atoms": 0.481, "formation_energy_eV_per_atom": -1.234, "structure_is_from": "the Materials Project"}, {"formula": "NbS3", "space_group": "P2_1/m", "share_of_atoms": 0.296, "formation_energy_eV_per_atom": -0.973, "structure_is_from": "the Materials Project"}, {"formula": "CoS2", "space_group": "Pa-3", "share_of_atoms": 0.222, "formation_energy_eV_per_atom": -0.504, "structure_is_from": "the Materials Project"}], "energy_above_that_mixture_meV_per_atom": 76}, "structure": {"cell": {"a": 6.145, "b": 6.546, "c": 9.079, "alpha": 101.74, "beta": 95.41, "gamma": 104.41}, "sites": [["Co", "2i", 0.0012, 0.2681, 0.4995], ["Nb", "2i", 0.0802, 0.4533, 0.2092], ["Nb", "2i", 0.0807, 0.9541, 0.2096], ["S", "2i", 0.2103, 0.3484, 0.7247], ["S", "2i", 0.21, 0.8474, 0.7279], ["S", "2i", 0.2218, 0.6878, 0.037], ["S", "2i", 0.2242, 0.1876, 0.0363], ["S", "2i", 0.2967, 0.8013, 0.3854], ["S", "2i", 0.3008, 0.3029, 0.382]], "relaxed_in": "r²SCAN+rVV10", "before_relaxation": {"source": "a calculated one from the Open Quantum Materials Database", "space_group": "C2/m", "cell": {"a": 13.013, "b": 3.239, "c": 10.395, "beta": 122.25}, "sites": [["Co", "2a", 0, 0, 0], ["Nb", "4i", 0.3211, 0, 0.7112], ["S", "4i", 0.0101, 0, 0.2175], ["S", "4i", 0.199, 0, 0.1225], ["S", "4i", 0.3363, 0, 0.4706]]}}, "notes_on_the_results": {"notes": ["DFT reaches this structure both by itself and after a learned potential has taken the relaxation's first steps. No distortion of lower symmetry was looked for, except any that an order of spins or orbitals brings, so the crystal may be unstable against one.", "The states at the Fermi level are averaged over about 0.1 eV. Its bands overlap so little that this average may be what gives it most of them, so they and the Sommerfeld coefficient are only rough.", "The crystal's relaxation began in space group C2/m with 9 atoms in the primitive cell, and didn't keep that symmetry.", "Through its 4 S, Co shares edges with 4 Nb. Through its 7 S, each Nb shares faces with 2 Nb, and edges with 2 Co and 2 Nb.", "The strongest bonds, judged by their lengths, form layers, and the shortest contact between those is S–S at 3.30 Å.", "The formation energy is relative to ferromagnetic fcc Co (lower in r²SCAN+rVV10 than its usual form), bcc Nb and orthorhombic S₈.", "The magnetic order is undecided, since the lowest states are too close to rank with confidence.", "Against the structure on which the magnetic orders were first compared, the lowest one's relaxation strains the crystal by up to 1.5% and shifts atoms by up to 0.12 Å.", "Any gap is under 0.05 eV, as the valence and conduction bands touch or nearly do. They are at most 0.04 eV apart.", "Its bands, in r²SCAN+rVV10, touch or overlap only slightly, and that functional can close a real gap."]}, "run_times": {"relaxation_and_ground_state": ["The learned potential PET-OMat, first guess at the structure, which DFT may not use (9 atoms): 13 s on 4 vCPUs (Intel Xeon).", "r²SCAN+rVV10 single point, 2 runs (9 atoms, spin-polarised): 13 s (54 k-points) and 14 s (48 k-points) on 4 vCPUs (AMD EPYC).", "r²SCAN+rVV10 single point, 22 runs (light settings): from 7 s (9 atoms, 288 k-points) to 2.1 min (36 atoms, 84 k-points, spin-polarised) on 16 vCPUs (AMD EPYC), summing to 9.2 min.", "r²SCAN+rVV10 relaxation, 12 runs (spin-polarised): from 12 s (9 atoms, 108 k-points, 3 steps) to 5.0 min (36 atoms, 60 k-points, 9 steps) on 16 vCPUs (AMD EPYC), summing to 19 min.", "r²SCAN+rVV10 single point with band energies, 3 runs (36 atoms, 200 k-points, spin-polarised): from 1.8 min (bands at 30 k-points) to 5.4 min (bands at 202 k-points) on 16 vCPUs (AMD EPYC), summing to 12 min.", "Together these used 11 vCPU-hours."]}}